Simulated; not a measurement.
{"formula": "Ca2Ni2O5", "space_group": "Pbam", "property": "electric field gradients and quadrupole couplings", "method": {"name": "r²SCAN+U (U = 2.4 eV on Ni)", "program": "our DFT code", "known_error": "In our tests on 74 crystals, none a known magnet or with a U, 83 quadrupole couplings lay typically 10% from the measured ones, but small ones can be far off, and in four salts with nearly degenerate d orbitals Fe's Mössbauer splittings were mostly 1.6 to 3 times too large."}, "notes": ["The gradients are for atoms at rest. Vzz is the tensor's principal value of largest size. A coupling is the size of eQVzz/h, for the isotope's tabulated quadrupole moment Q (Stone, IAEA, INDC(NDS)-0833, 2021). A site's number counts its element's sites in the structure's order.", "The gradient at Ni is less sure than the known error says. In our repeats of gradients over 0.3 × 10²¹ V/m² that passed our other checks, our DFT code's and VASP's sizes differed by over a quarter at 17 of 48 sites of Ni and 12 of 44 of Ir, against 4% of all others.", "The gradients are those of the magnetic state, whose order, uneven filling of the orbitals or slight distortion can give a site a gradient or an asymmetry that the structure's symmetry forbids. Where it makes a site's atoms differ, the largest is given. An NQR line leaves out the hyperfine field of that order, which would split it.", "The remaining notes are on the crystal's structure and ground state.", "r²SCAN+U can choose the wrong magnetic order, or give one to a crystal that really has none."], "caution": "Some of these results are doubtful; see the notes after them.", "values": {"sites": {"Ca": {"Vzz_1e21_V_per_m2": 2.56, "asymmetry": 0.01, "isotope": "43Ca", "quadrupole_coupling_size_MHz": 2.52, "highest_NQR_line_MHz": 0.54}, "Ni": {"Vzz_1e21_V_per_m2": 2.57, "asymmetry": 0.05, "isotope": "61Ni", "quadrupole_coupling_size_MHz": 10.1, "highest_NQR_line_MHz": 5.03}, "O1": {"Vzz_1e21_V_per_m2": 12.6, "asymmetry": 0.2, "Vzz_axis": "towards a neighbouring Ni", "isotope": "17O", "quadrupole_coupling_size_MHz": 7.79, "highest_NQR_line_MHz": 2.32}, "O2": {"Vzz_1e21_V_per_m2": 13.7, "asymmetry": 0.31, "Vzz_axis": "along c (towards a neighbouring Ni)", "isotope": "17O", "quadrupole_coupling_size_MHz": 8.49, "highest_NQR_line_MHz": 2.5}, "O3": {"Vzz_1e21_V_per_m2": 13.3, "asymmetry": 0.43, "Vzz_axis": "at 12° to its shortest bond (to Ni)", "isotope": "17O", "quadrupole_coupling_size_MHz": 8.22, "highest_NQR_line_MHz": 2.38}}}, "structure": {"cell": {"a": 5.311, "b": 10.048, "c": 3.756}, "sites": [["Ca", "4g", 0.1936, 0.1308, 0], ["Ni", "4h", 0.2313, 0.3737, 0.5], ["O", "2b", 0, 0, 0.5], ["O", "4g", 0.2123, 0.3955, 0], ["O", "4h", 0.0777, 0.711, 0.5]], "relaxed_in": "r²SCAN+U (U = 2.4 eV on Ni)", "starting_structure": "a calculated one from the Materials Project"}, "ground_state": {"method": "r²SCAN+U", "program": "our DFT code", "energy_above_hull_meV_per_atom": 98, "magnetic_order": "ferromagnetic"}, "notes_on_the_results": {"notes": ["By Löwdin's projections, O1's p orbital along the axis of Vzz holds 1.51 electrons, and the two across it 1.78 each on average; O2's p orbital along the axis of Vzz holds 1.48 electrons, and the two across it 1.78 each on average; O3's p orbital along the axis of Vzz holds 1.48 electrons, and the two across it 1.78 each on average. These counts move charge from anions to cations, so they compare only between sites with like neighbours, and to about 0.03 electron. In our tests such counts followed large changes of a gradient, but not always those of about 10%.", "At Ca and Ni, a coarser mesh of k-points may change the gradient by up to a quarter, or by 0.04 × 10²¹ V/m² where it is small.", "The remaining notes are on the crystal's structure and ground state.", "The electrons with a U may settle in several states, and this is the lowest that a search found in this cell.", "The crystal comes out as a metal with its U, which suits insulators: a U favours moments, and an order of charges or orbitals that would open a gap can be missed."]}, "run_times": {"this_property": ["Our DFT code, r²SCAN+U single point with electric field gradients, 2 runs (18 atoms, spin-polarised): 46 s (440 k-points) and 72 s (936 k-points) on 16 vCPUs (AMD EPYC).", "Our DFT code, r²SCAN+U single point (18 atoms, 440 k-points, spin-polarised): 65 s on 16 vCPUs (AMD EPYC).", "Together these used 49 vCPU-minutes."]}}